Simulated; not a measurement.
{"formula": "Ca5MnO6", "space_group": "C2/m", "property": "band gap", "method": {"name": "HSE06, without phonons or spin–orbit coupling", "program": "dft", "known_error": "We have no test on such salts of divalent manganese, and in our tests on ten ionic halides without moments, to which it gave 4 to 6 eV, HSE06 was 1.1 to 2.6 eV narrower than the measured band gap."}, "notes": ["Whether the gap is direct is judged in the zone of the magnetic cell, which is twice as large as the crystal's primitive cell and folds its bands.", "Excitations within a partly filled d shell can absorb light far below this gap.", "The remaining notes are on the crystal's structure and ground state.", "r²SCAN+U can choose the wrong magnetic order, or give one to a crystal that really has none."], "values": {"band_gap_eV": 4.44, "gap_type": "direct", "least_direct_gap_eV": 4.44, "sizes_of_the_largest_moments_within_atomic_spheres_μB": {"Mn": 4.36}}, "structure": {"cell": {"a": 17.358, "b": 3.354, "c": 5.802, "beta": 109.39}, "sites": [["Ca", "2a", 0, 0, 0], ["Ca", "4i", 0.1647, 0, 0.8299], ["Ca", "4i", 0.335, 0, 0.6657], ["Mn", "2d", 0, 0.5, 0.5], ["O", "4i", 0.0793, 0, 0.4197], ["O", "4i", 0.2491, 0, 0.2521], ["O", "4i", 0.418, 0, 0.0893]], "relaxed_in": "r²SCAN+U (U = 1.7 eV on Mn)", "starting_structure": "a calculated one from the Materials Project"}, "ground_state": {"method": "r²SCAN+U", "program": "dft", "energy_above_hull_meV_per_atom": 16, "band_gap_eV": 3.46, "magnetic_order": "antiferromagnetic"}, "run_times": {"this_property": ["HSE06 single point with band energies (24 atoms, 24 k-points, bands at 5 k-points, spin-polarised): 64 s on 16 vCPUs (AMD EPYC)."]}}